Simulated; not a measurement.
{"formula": "SrMnO2I", "space_group": "Cmcm", "property": "magnetic ordering temperature, exchange couplings and magnons", "method": {"name": "r²SCAN linear response, with a classical Monte Carlo", "program": "The DFT code and UppASD 6.0.2"}, "notes": ["The spins are turned slightly, with all the electrons free to relax, and the energy is mapped on E = −Σ J e·e over pairs of unit vectors, so a positive J favours parallel spins.", "The response leaves out the U with which the crystal was relaxed.", "The Curie–Weiss temperature is much rougher than an ordering temperature, and can have the wrong sign where couplings compete.", "A coupling's neighbours are the number of such pairs that an atom of its first site has, on average.", "With the same couplings, quantum spins S would have mean-field and Curie–Weiss temperatures (S + 1)/S times as large as these classical ones.", "The values leave out spin–orbit coupling.", "The remaining notes are on the crystal's structure and ground state.", "In our tests on oxides, the gap in r²SCAN with a U missed measured ones by 0.5 eV on average, and was about as often too wide as too narrow.", "With spin–orbit coupling a gap in r²SCAN+U is usually too narrow, so it needn't be nearer the real one than the gap without.", "r²SCAN+U can choose the wrong magnetic order, or give one to a crystal that really has none."], "caution": "Some of these results are doubtful; see the notes after them.", "values": {"neel_temperature_K": null, "mean_field_temperature_K": 209, "curie_weiss_temperature_K": -225, "model_keeps_the_order": true, "magnon_bandwidth_meV": 27, "fastest_magnon_speed_km_per_s": 11, "mean_spins_with_what_they_induce_μB": {"Mn": 3.96}, "chief_couplings": [{"pair": "Mn–Mn", "distance_Å": 2.77, "neighbours": 2, "spins": "opposed", "J_meV": -27.5}, {"pair": "Mn–Mn", "distance_Å": 5.54, "neighbours": 2, "spins": "parallel", "J_meV": -0.8}, {"pair": "Mn–Mn", "distance_Å": 5.88, "neighbours": 2, "spins": "opposed", "J_meV": -0.22}, {"pair": "Mn–Mn", "distance_Å": 7.24, "neighbours": 4, "spins": "half opposed", "J_meV": -0.14}]}, "structure": {"cell": {"a": 5.884, "b": 13.241, "c": 5.535}, "sites": [["Sr", "4c", 0, 0.1024, 0.25], ["Mn", "4c", 0, 0.4927, 0.25], ["O", "8e", 0.28, 0, 0], ["I", "4c", 0, 0.7433, 0.25]], "relaxed_in": "r²SCAN+U (U = 1.7 eV on Mn)", "starting_structure": "a calculated one from the Alexandria database"}, "ground_state": {"method": "r²SCAN+U", "program": "dft", "energy_above_hull_meV_per_atom": 0, "magnetic_order": "antiferromagnetic"}, "notes_on_the_results": {"notes": ["In this calculation it is an insulator.", "All of one atom's couplings add up to: Mn +54.1 meV. In such a sum each counts as positive where it favours this order. The model fades them out between 7 and 14 Å, and each sum is of the faded ones, though the chief couplings are given whole. In the model, parallel spins lie 56 meV per spin above this order, with the structure held.", "This order isn't quite stable in the model, but cooling it in UppASD finds nothing that is lower by a thousandth of its energy.", "In a classical Monte Carlo (UppASD) it orders at 20 K, against 209 K in mean field. Its couplings of over a twentieth of the strongest join the spins only into chains. The Monte Carlo's figure then rests on what little holds the order together, and on the shape of the sample that was simulated, so it isn't given as a value. Whether and where the real crystal orders would also depend on quantum fluctuations and on the anisotropy, which is left out.", "The magnons are from linear spin-wave theory without anisotropy. The long waves' speed in the slowest direction couldn't be settled.", "The response is on a k-mesh of 50 points, with a smearing of 0.05 eV.", "For Cr, Mn, Fe and Ni, r²SCAN's couplings are usually too strong (judging by Alaei et al., arXiv:2504.15764). Classical spins order too low, which partly hides that in the temperature."]}, "run_times": {"this_property": ["r²SCAN single point (20 atoms, 36 k-points, spin-polarised, light settings): 21 s on 16 vCPUs (Intel Xeon).", "r²SCAN single point with exchange couplings (20 atoms, 50 k-points, spin-polarised): 9.2 min on 8 vCPUs (Intel Xeon).", "UppASD, classical Heisenberg Monte Carlo temperature scan with the model's ground state and spin waves (4 spins and 216 couplings per cell, supercells of some thousands of spins): 3.5 min on 2 vCPUs (AMD EPYC).", "Together these used 87 vCPU-minutes."]}}